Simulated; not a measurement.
{"formula": "Tc3P", "space_group": "I-42m", "property": "plasma frequency and Fermi velocity", "method": {"name": "r²SCAN", "program": "The DFT code and BoltzTraP2 26.3.1", "known_error": "In our tests on 28 metals, its plasma frequencies missed the measured ones by 13% in the median and were mostly too high, most of all in the magnets Fe and FeSn, at 1.7 and 2.6 times the measured."}, "notes": ["BoltzTraP2 interpolated the bands from 1076 irreducible k-points. The sums over the Fermi surface are at 300 K, without spin–orbit coupling. The plasma frequency is Drude's, unscreened. All electrons are taken to have one mean free path λ, which isn't calculated. Correlations that make electrons heavier are left out."], "structure": {"cell": {"a": 9.477, "c": 4.829}, "sites": [["Tc", "8f", 0.3485, 0, 0], ["Tc", "8i", 0.0984, 0.0984, 0.1931], ["Tc", "8i", 0.2045, 0.2045, 0.7052], ["P", "8g", 0.291, 0, 0.5]], "relaxed_in": "r²SCAN", "starting_structure": "a calculated one from the Materials Project"}, "values": {"plasma_frequency_eV": 1.83, "rms_fermi_velocity_1e5_m_per_s": 1.62, "resistivity_times_mean_free_path_1e-16_ohm_m2": 26.6, "lowest_plasma_frequency_eV": 1.7, "highest_plasma_frequency_eV": 2.06, "resistivity_times_mean_free_path_along_best_axis_1e-16_ohm_m2": 22.4, "resistivity_times_mean_free_path_along_worst_axis_1e-16_ohm_m2": 29.4}, "ground_state": {"method": "r²SCAN", "program": "dft", "energy_above_hull_meV_per_atom": 0, "magnetic_order": "none"}, "notes_on_the_results": {"notes": ["The plasma frequency is 1.70 eV in the ab plane and 2.06 along c, with a root mean square of 1.83. On their own k-mesh, these sums have 0.66 states per eV and atom at the Fermi level.", "The resistivity times λ is 29.4 × 10⁻¹⁶ Ω m² in the ab plane and 22.4 along c, with a harmonic mean of 26.6.", "The remaining notes are on the crystal's structure and ground state.", "The crystal's relaxation began in space group I-4 with 16 atoms in the primitive cell, and ended within 0.03 Å of the higher symmetry of space group I-42m."]}, "run_times": {"this_property": ["r²SCAN single point with band energies, 8 runs (16 atoms, 256 k-points): from 20 s (bands at 56 k-points) to 69 s (bands at 538 k-points) on 16 vCPUs (AMD EPYC), summing to 6.3 min.", "BoltzTraP2, band interpolation and Boltzmann transport, 4 runs (16 atoms, 9 bands): from 4 s (56 irreducible k-points) to 10 s (1,076 irreducible k-points) on 4 vCPUs (AMD EPYC), summing to 24 s.", "Together these used 1.7 vCPU-hours."]}}